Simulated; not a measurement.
{"material": "amorphous Zr₀.₆Al₀.₄O₁.₈ on monolayer MoS₂", "family": "amorphous insulators on monolayer channels", "design": {"channel": "MoS2", "host": "Zr", "guest": "Al", "share": 0.4, "nitrogen": 0}, "what": "one periodic stack of amorphous Zr₀.₆Al₀.₄O₁.₈ and monolayer MoS₂, with two interfaces", "formula": "Al16Mo12Zr24H8O76S24", "method": "A stack is periodic, with one perfect trigonal prismatic sheet of 12 formula units between the two faces of a film of the insulator. The film was melted and quenched alone by the learned potential PET-MAD, with every mass set to 25 u, and four hydrogens on each face, which extra anions balance (two H₂O in an oxide). Restraints kept it within 21 Å, the anions apart, and each hydrogen on an anion near its face. That potential, with D3's dispersion, laid the sheet on the film and set the stack's height. Then r²SCAN+rVV10 relaxed its atoms for up to about eight steps at Γ, and r²SCAN at one other k-point lined up the sheet and the film's middle by the potentials at their atoms. The insulator's edges are medians over 6 cells of the glass alone, which PET-MAD quenched and r²SCAN relaxed. They are from PBE0 with 1/ε∞ of exact exchange, in one snapshot of PET-MAD's zero-point and 300 K vibrations. The sheet is cut from the 2H crystal, as r²SCAN+rVV10 relaxes that. Its edges are the free sheet's in HSE06, each moved as spin–orbit coupling moves r²SCAN's. The code is our DFT code, but for the crystal, the spin–orbit shifts and the glass's ε∞, which are VASP's.", "check_against_measurements": {"summary": "This method failed its check, against 20 barriers for holes by photoemission on MoS₂ and WS₂ of one or more layers. A change of insulator was 1.31 eV off (root mean square), where 0.5 was allowed and predicting no change gives 1.28. The values were 1.0 eV off, and the worst, one each of TiO₂ and ZnO, 2.5 eV. Three changes of channel on silica were 0.95 eV off, against 0.57. Six conduction edges by internal photoemission were from 0.4 eV too low to 1.4 eV too high. These figures are from before hydrogen was tethered to the anions in the melt. The channel's gap, which the barrier for electrons subtracts, is unchecked, as are the density, the permittivity and the bonds.", "properties": {}}, "caveats": ["The barriers rest on the dipoles of the film's faces, which the potential and the assumed amount of hydrogen set, and the standard errors leave that out. The potential feels no long-range field, and nothing keeps a film unpolarised. So a stack's barriers are for the film's middle, between faces whose own can differ by 2 eV. An insulator that is grown on a sheet may meet it quite differently, and its screening of the sheet's gap isn't included.", "A stack has a gap if r²SCAN gives it over 0.3 eV at its one k-point. The others are averaged in, and the mean is unsound if they are the majority.", "By our own rule, a cell is partly crystallised if its cations' strongest Bragg peak is over half a perfect crystal's. Glassy ones have 0.15 to 0.4 of it, and some lie between.", "The hybrid's gaps of these glasses can miss those of real films by about 2 eV either way. Silica's is 9.9 eV against a measured 8.9 (Afanas'ev and Stesmans, 2000).", "The quick quench leaves defects in some films, such as molecules of water, or silicon with under four anions."], "against_photoemission": "This very pair wasn't compared. In the check's ZrO₂ on monolayer MoS₂, the barrier for holes is 1.51 eV below one group's measured value. In the check's ZrO₂ on multilayer MoS₂, the barrier for holes is 0.23 eV above one group's measured value. Those two groups' measurements conflict by about 1.7 eV, once the calculated change with thickness is allowed for. This design may miss by another amount.", "this_stack": {"electron_barrier_ev": 2.165, "hole_barrier_ev": 1.828, "r2scan_gap_at_one_k_point_ev": 2.137}, "mean_of_all_stacks": {"electron_barrier_ev": 2.16, "hole_barrier_ev": 1.831, "percent_with_a_gap": 100.0}, "partly_crystallised": false, "strongest_bragg_peak_of_the_cations": 0.208, "closest_pair_across_without_hydrogen": {"atoms": "S–O", "angstrom": 3.09}, "hydrogens_on_no_anion": 0, "oxygens_with_two_or_more_hydrogens": 0, "quench_ps": 14.4, "structure_from_learned_potential": {"lattice_angstrom": [[11.0, 0.0, 0.0], [-5.5, 9.526, 0.0], [0.0, 0.0, 24.354]], "sites_fractional": [["Mo", 0.1648, 0.6721, 0.0641], ["S", 0.832, 0.3382, 0.9999], ["S", 0.8314, 0.3384, 0.1277], ["Mo", 0.3312, 0.0051, 0.0638], ["S", 0.9987, 0.673, 0.0001], ["S", 0.9979, 0.6719, 0.1279], ["Mo", 0.1646, 0.172, 0.0641], ["S", 0.832, 0.84, 0.0018], ["S", 0.8321, 0.8396, 0.1283], ["Mo", 0.3315, 0.506, 0.0642], ["S", 0.998, 0.1718, 0.0006], ["S", 0.999, 0.1727, 0.1284], ["Mo", 0.4982, 0.839, 0.0644], ["S", 0.1649, 0.5055, 0.0004], ["S", 0.165, 0.506, 0.128], ["Mo", 0.497, 0.3374, 0.0631], ["S", 0.1646, 0.0056, 0.0003], ["S", 0.1658, 0.0064, 0.128], ["Mo", 0.6646, 0.6723, 0.0645], ["S", 0.3305, 0.3392, 0.9999], ["S", 0.332, 0.3393, 0.1276], ["Mo", 0.8319, 0.0063, 0.0648], ["S", 0.4984, 0.6727, 0.0006], ["S", 0.4979, 0.6726, 0.1284], ["Mo", 0.6653, 0.1716, 0.0639], ["S", 0.3317, 0.8386, 0.0002], ["S", 0.3312, 0.8392, 0.1279], ["Mo", 0.8323, 0.5049, 0.0635], ["S", 0.4984, 0.1711, 0.9997], ["S", 0.4982, 0.172, 0.1274], ["Mo", 0.999, 0.8394, 0.0645], ["S", 0.6649, 0.5065, 0.0001], ["S", 0.6637, 0.5022, 0.1262], ["Mo", 0.9984, 0.3384, 0.0642], ["S", 0.6654, 0.0049, 0.0007], ["S", 0.6645, 0.0059, 0.1282], ["O", 0.0261, 0.6452, 0.7021], ["Zr", 0.6581, 0.2426, 0.3996], ["O", 0.9846, 0.1237, 0.3811], ["O", 0.0806, 0.1013, 0.5622], ["O", 0.5447, 0.0321, 0.4211], ["Al", 0.3769, 0.0236, 0.7667], ["Zr", 0.7511, 0.8354, 0.4581], ["Al", 0.2507, 0.4057, 0.4315], ["O", 0.2558, 0.2723, 0.3885], ["Zr", 0.1325, 0.5498, 0.6524], ["O", 0.651, 0.108, 0.3244], ["Al", 0.8157, 0.2898, 0.7265], ["O", 0.7906, 0.9405, 0.27], ["O", 0.1595, 0.9652, 0.3695], ["O", 0.5444, 0.6234, 0.6042], ["Zr", 0.7299, 0.6077, 0.5852], ["O", 0.983, 0.4398, 0.4924], ["O", 0.2202, 0.8807, 0.7409], ["Al", 0.6075, 0.7073, 0.7677], ["O", 0.5663, 0.8221, 0.4842], ["O", 0.8358, 0.7924, 0.8728], ["O", 0.6949, 0.2404, 0.4845], ["O", 0.7079, 0.6328, 0.7837], ["Zr", 0.983, 0.777, 0.3881], ["O", 0.343, 0.3012, 0.5914], ["O", 0.2083, 0.4041, 0.8001], ["O", 0.2021, 0.058, 0.6639], ["O", 0.4683, 0.2876, 0.6756], ["O", 0.9708, 0.496, 0.6079], ["O", 0.2298, 0.0827, 0.4654], ["O", 0.2446, 0.3202, 0.7025], ["O", 0.599, 0.396, 0.4318], ["Zr", 0.8355, 0.6353, 0.7198], ["Al", 0.6507, 0.3588, 0.6685], ["O", 0.1582, 0.4884, 0.4047], ["O", 0.9507, 0.8536, 0.7152], ["O", 0.2975, 0.7799, 0.3997], ["Zr", 0.4513, 0.6632, 0.5388], ["Zr", 0.6821, 0.7483, 0.3017], ["Al", 0.2111, 0.1489, 0.7255], ["O", 0.3236, 0.4773, 0.4998], ["Zr", 0.6019, 0.9742, 0.7888], ["O", 0.7648, 0.1643, 0.7784], ["O", 0.9863, 0.2718, 0.5756], ["O", 0.4556, 0.5773, 0.7325], ["O", 0.6564, 0.5419, 0.6719], ["O", 0.9438, 0.6499, 0.8023], ["Zr", 0.1074, 0.8402, 0.6565], ["O", 0.6231, 0.6254, 0.5074], ["O", 0.7142, 0.1184, 0.573], ["O", 0.5858, 0.5012, 0.3129], ["O", 0.0335, 0.1201, 0.7441], ["O", 0.7313, 0.487, 0.8832], ["O", 0.8242, 0.0041, 0.651], ["O", 0.4988, 0.7447, 0.8092], ["Zr", 0.8174, 0.0687, 0.3299], ["O", 0.8647, 0.2661, 0.3927], ["Al", 0.1269, 0.0941, 0.4058], ["Al", 0.3365, 0.5955, 0.7829], ["O", 0.3269, 0.1469, 0.7713], ["O", 0.7557, 0.3988, 0.3382], ["O", 0.7178, 0.8838, 0.748], ["O", 0.2398, 0.7593, 0.634], ["Zr", 0.1256, 0.6191, 0.4602], ["Zr", 0.4295, 0.4608, 0.6609], ["O", 0.2283, 0.6085, 0.733], ["O", 0.4107, 0.5312, 0.393], ["Al", 0.1025, 0.3049, 0.7411], ["O", 0.9971, 0.6007, 0.3895], ["Zr", 0.3308, 0.6475, 0.3511], ["Zr", 0.9766, 0.4462, 0.3357], ["Zr", 0.0737, 0.9406, 0.5142], ["O", 0.1058, 0.7971, 0.4645], ["Zr", 0.5907, 0.0224, 0.5012], ["Al", 0.3568, 0.1669, 0.6253], ["O", 0.4901, 0.8643, 0.5804], ["O", 0.7008, 0.2206, 0.6688], ["O", 0.996, 0.3606, 0.7116], ["O", 0.2673, 0.6886, 0.5255], ["Zr", 0.4659, 0.3753, 0.3715], ["Zr", 0.8766, 0.0581, 0.5731], ["O", 0.8566, 0.7141, 0.3229], ["O", 0.7234, 0.8734, 0.3746], ["O", 0.8149, 0.0589, 0.4816], ["O", 0.2665, 0.4931, 0.6134], ["Zr", 0.1841, 0.3199, 0.5538], ["O", 0.685, 0.3996, 0.5975], ["Zr", 0.8371, 0.3643, 0.5513], ["O", 0.971, 0.9351, 0.4397], ["O", 0.7666, 0.4207, 0.7281], ["Al", 0.8834, 0.9693, 0.7143], ["O", 0.4474, 0.1761, 0.3756], ["Zr", 0.5748, 0.023, 0.6403], ["O", 0.1053, 0.2654, 0.4717], ["Zr", 0.1318, 0.6983, 0.7758], ["O", 0.9393, 0.2644, 0.2864], ["O", 0.164, 0.8862, 0.5741], ["O", 0.7887, 0.6845, 0.4262], ["O", 0.8145, 0.5467, 0.5202], ["O", 0.9024, 0.718, 0.6288], ["O", 0.9094, 0.5224, 0.2643], ["O", 0.4904, 0.7171, 0.2994], ["Al", 0.8039, 0.6372, 0.8442], ["Zr", 0.3307, 0.9805, 0.4222], ["Al", 0.9424, 0.201, 0.4396], ["O", 0.4473, 0.985, 0.8242], ["O", 0.7347, 0.6386, 0.2358], ["O", 0.5002, 0.9883, 0.722], ["Al", 0.3103, 0.8481, 0.5656], ["O", 0.4299, 0.0593, 0.6117], ["Al", 0.7022, 0.5436, 0.4698], ["O", 0.8535, 0.8644, 0.5382], ["O", 0.1676, 0.5634, 0.3021], ["O", 0.2366, 0.6431, 0.8364], ["Al", 0.7642, 0.5388, 0.2938], ["O", 0.3843, 0.9659, 0.5048], ["H", 0.9744, 0.2769, 0.2495], ["H", 0.6565, 0.5818, 0.2122], ["H", 0.6546, 0.1599, 0.292], ["H", 0.9751, 0.588, 0.2384], ["H", 0.1687, 0.3937, 0.8362], ["H", 0.8553, 0.8162, 0.9108], ["H", 0.7028, 0.3979, 0.8665], ["H", 0.2983, 0.7108, 0.863]]}, "structure_after_r2scan": {"lattice_angstrom": [[11.0, 0.0, 0.0], [-5.5, 9.526, 0.0], [0.0, 0.0, 24.354]], "sites_fractional": [["Mo", 0.0823, 0.6505, 0.0632], ["S", 0.7489, 0.3174, 0.9992], ["S", 0.7489, 0.3174, 0.1276], ["Mo", 0.2487, 0.9836, 0.0635], ["S", 0.9159, 0.6509, 0.9992], ["S", 0.9166, 0.6504, 0.1274], ["Mo", 0.0818, 0.1502, 0.0636], ["S", 0.7486, 0.8171, 0.9996], ["S", 0.7484, 0.8173, 0.1277], ["Mo", 0.2488, 0.4836, 0.0634], ["S", 0.9153, 0.1503, 0.9994], ["S", 0.9152, 0.1505, 0.1278], ["Mo", 0.4156, 0.8171, 0.0634], ["S", 0.082, 0.4835, 0.9992], ["S", 0.0822, 0.4837, 0.1276], ["Mo", 0.4147, 0.3164, 0.0634], ["S", 0.082, 0.9837, 0.9995], ["S", 0.082, 0.9835, 0.1278], ["Mo", 0.5818, 0.6504, 0.0634], ["S", 0.2483, 0.3166, 0.9993], ["S", 0.2484, 0.317, 0.1277], ["Mo", 0.7487, 0.9839, 0.0636], ["S", 0.4153, 0.6503, 0.9992], ["S", 0.4154, 0.6504, 0.1276], ["Mo", 0.5822, 0.1507, 0.0634], ["S", 0.249, 0.8173, 0.9991], ["S", 0.2489, 0.8169, 0.1275], ["Mo", 0.7493, 0.4841, 0.0632], ["S", 0.4153, 0.1503, 0.9992], ["S", 0.4153, 0.1501, 0.1276], ["Mo", 0.9155, 0.8169, 0.0637], ["S", 0.5817, 0.4834, 0.9994], ["S", 0.5814, 0.483, 0.1269], ["Mo", 0.9153, 0.3171, 0.0634], ["S", 0.5824, 0.984, 0.9993], ["S", 0.582, 0.9839, 0.1276], ["O", 0.0502, 0.6525, 0.7031], ["Zr", 0.6847, 0.2494, 0.3988], ["O", 0.0121, 0.129, 0.3802], ["O", 0.1025, 0.1072, 0.5612], ["O", 0.5658, 0.0384, 0.4209], ["Al", 0.3998, 0.0299, 0.7661], ["Zr", 0.7737, 0.8401, 0.457], ["Al", 0.2766, 0.4118, 0.4316], ["O", 0.2826, 0.2777, 0.3895], ["Zr", 0.1562, 0.5565, 0.653], ["O", 0.6843, 0.115, 0.3252], ["Al", 0.8389, 0.296, 0.726], ["O", 0.8182, 0.9448, 0.2686], ["O", 0.1845, 0.971, 0.3699], ["O", 0.5673, 0.629, 0.6038], ["Zr", 0.7552, 0.616, 0.5847], ["O", 0.0078, 0.4498, 0.493], ["O", 0.2429, 0.8876, 0.7403], ["Al", 0.6298, 0.715, 0.7668], ["O", 0.5899, 0.8289, 0.4839], ["O", 0.8821, 0.8208, 0.8718], ["O", 0.721, 0.2467, 0.4835], ["O", 0.7342, 0.6461, 0.7845], ["Zr", 0.0077, 0.783, 0.3882], ["O", 0.3652, 0.3071, 0.5913], ["O", 0.2305, 0.4105, 0.8003], ["O", 0.226, 0.0656, 0.6637], ["O", 0.4921, 0.2945, 0.6749], ["O", 0.9931, 0.4986, 0.6088], ["O", 0.2538, 0.0873, 0.466], ["O", 0.2674, 0.3263, 0.7027], ["O", 0.6221, 0.3999, 0.4314], ["Zr", 0.8591, 0.6414, 0.7205], ["Al", 0.6747, 0.366, 0.6679], ["O", 0.1847, 0.4956, 0.4047], ["O", 0.9712, 0.8595, 0.714], ["O", 0.3234, 0.7877, 0.3991], ["Zr", 0.475, 0.6707, 0.539], ["Zr", 0.7088, 0.7531, 0.3013], ["Al", 0.2343, 0.1553, 0.7254], ["O", 0.3463, 0.4843, 0.4998], ["Zr", 0.6256, 0.9812, 0.7898], ["O", 0.7875, 0.1708, 0.7781], ["O", 0.0085, 0.2765, 0.5742], ["O", 0.4781, 0.584, 0.7324], ["O", 0.6809, 0.5495, 0.6718], ["O", 0.9664, 0.6569, 0.8029], ["Zr", 0.1308, 0.8473, 0.6569], ["O", 0.6457, 0.6319, 0.5063], ["O", 0.7368, 0.1233, 0.5724], ["O", 0.6167, 0.5146, 0.3147], ["O", 0.0559, 0.1256, 0.7436], ["O", 0.7522, 0.5177, 0.8889], ["O", 0.8448, 0.0116, 0.6506], ["O", 0.5225, 0.7511, 0.8095], ["Zr", 0.8502, 0.077, 0.3269], ["O", 0.8904, 0.271, 0.3921], ["Al", 0.1526, 0.0998, 0.4064], ["Al", 0.3592, 0.6024, 0.7837], ["O", 0.3505, 0.1535, 0.7711], ["O", 0.7843, 0.4082, 0.3392], ["O", 0.7387, 0.8915, 0.7471], ["O", 0.2621, 0.7651, 0.6342], ["Zr", 0.1514, 0.6259, 0.4604], ["Zr", 0.4531, 0.4669, 0.6608], ["O", 0.2516, 0.6161, 0.7337], ["O", 0.4363, 0.5365, 0.3928], ["Al", 0.1251, 0.3107, 0.7413], ["O", 0.0248, 0.6088, 0.3895], ["Zr", 0.3569, 0.6538, 0.3512], ["Zr", 0.0036, 0.4533, 0.3361], ["Zr", 0.0958, 0.9452, 0.5148], ["O", 0.1306, 0.8035, 0.4646], ["Zr", 0.6147, 0.0291, 0.5004], ["Al", 0.3808, 0.1728, 0.6245], ["O", 0.5132, 0.8688, 0.581], ["O", 0.7244, 0.2273, 0.6682], ["O", 0.0195, 0.3672, 0.7115], ["O", 0.2911, 0.6962, 0.526], ["Zr", 0.491, 0.3792, 0.3701], ["Zr", 0.8987, 0.0634, 0.5723], ["O", 0.8862, 0.7229, 0.3218], ["O", 0.7522, 0.8798, 0.3734], ["O", 0.8388, 0.0631, 0.4808], ["O", 0.2892, 0.499, 0.6138], ["Zr", 0.207, 0.3268, 0.5537], ["O", 0.7083, 0.4061, 0.5969], ["Zr", 0.8604, 0.3707, 0.5513], ["O", 0.9951, 0.941, 0.44], ["O", 0.7905, 0.4273, 0.7275], ["Al", 0.9049, 0.9759, 0.7136], ["O", 0.4741, 0.182, 0.373], ["Zr", 0.5999, 0.0284, 0.6404], ["O", 0.129, 0.2707, 0.4708], ["Zr", 0.1559, 0.7066, 0.7769], ["O", 0.9767, 0.2749, 0.287], ["O", 0.1897, 0.8954, 0.5745], ["O", 0.8116, 0.689, 0.4252], ["O", 0.8367, 0.5533, 0.5197], ["O", 0.9286, 0.7223, 0.6281], ["O", 0.9414, 0.5324, 0.2655], ["O", 0.518, 0.7266, 0.2995], ["Al", 0.8337, 0.6582, 0.845], ["Zr", 0.3534, 0.9855, 0.4231], ["Al", 0.9664, 0.203, 0.4384], ["O", 0.4674, 0.9879, 0.8236], ["O", 0.7597, 0.6382, 0.2343], ["O", 0.5247, 0.9952, 0.722], ["Al", 0.3347, 0.8555, 0.5665], ["O", 0.4536, 0.0643, 0.6118], ["Al", 0.7234, 0.5486, 0.4692], ["O", 0.8756, 0.868, 0.5384], ["O", 0.1952, 0.5731, 0.3024], ["O", 0.2619, 0.6519, 0.8371], ["Al", 0.7934, 0.5461, 0.2936], ["O", 0.4088, 0.9715, 0.5053], ["H", 0.0119, 0.2926, 0.25], ["H", 0.6802, 0.5802, 0.2112], ["H", 0.5914, 0.0438, 0.3144], ["H", 0.0123, 0.602, 0.242], ["H", 0.1902, 0.397, 0.8365], ["H", 0.8931, 0.8415, 0.9102], ["H", 0.6994, 0.4233, 0.8755], ["H", 0.3241, 0.7201, 0.8635]]}, "definitions": "The barrier for holes is the channel's valence edge less the insulator's, and that for electrons is the insulator's conduction edge less the channel's. By our own rule, the glass's valence edge passes over one filled level for every 20 anions, which in oxides usually puts it 0.2 to 0.7 eV under the highest, and with nitrogen can put it further. Its conduction edge passes over up to as many empty levels that are spread over fewer than ten atoms.", "run_times": ["r²SCAN and HSE06 on the channel in our DFT code, 2 runs (3 to 12 atoms): 8 to 30 s each on 16 vCPUs (AMD EPYC, Intel Xeon).", "melt, quench and vibrations of the glass with PET-MAD, 6 runs (112 atoms): 2,454 to 3,212 s each on 4 vCPUs (AMD EPYC).", "r²SCAN relaxation of the glass in our DFT code, 6 runs (112 atoms): 98 to 473 s each on 16 vCPUs (AMD EPYC, Intel Xeon).", "levels of the glass in our DFT code, once with HSE06 and twice with dielectric-dependent PBE0, 6 runs (112 atoms): 279 to 484 s each on 16 vCPUs (AMD EPYC, Intel Xeon).", "melt and quench of the film with PET-MAD, 16 runs (124 atoms): 737 to 2,290 s each on 4 vCPUs (AMD EPYC, Intel Xeon).", "relaxation of the sheet on the film with PET-MAD and D3, 16 runs (160 atoms): 459 to 663 s each on 4 vCPUs (AMD EPYC).", "r²SCAN+rVV10 relaxation of the stack in our DFT code, 16 runs (160 atoms): 52 to 189 s each on 16 vCPUs (AMD EPYC, Intel Xeon)."]}